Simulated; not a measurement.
{"material": "amorphous SiO₂/largely crystalline HfO₂ with an oxide layer of 75% Ti and 25% Mg", "family": "dipole layers between amorphous silica and largely crystalline hafnia", "design": {"dopant": "Mg", "codopant": "Ti", "share": 75}, "added_cations_1e14_per_cm2": {"Mg": 1.81, "Ti": 5.44}, "method": "Learned potentials made this structure. NEP89 quenched the two films, and PET-MAD relaxed them, and then, with every mass set to 25 u, melted the middle of the stack at 5000 K, held it at 3200 K for 4.5 ps, cooled it to 1400 K in 9 ps and then to 100 K, and relaxed it. r²SCAN at 500 eV (PAW, Γ point, dipole correction) then relaxed it for up to 12 steps, towards 0.12 eV/Å. Atoms tagged 0 stayed where the potentials put them, and those tagged 2 moved as one body. The undoped stacks' and crystalline oxides' values were calculated beforehand in the DFT code, with the same PAW files. A threshold shift is the vacuum step of a blank, which is the same stack with a layer of HfO₂, less this stack's.", "check_against_measurements": "This method missed its check: for six elements, differences between mean shifts were 0.32 V off, where 0.25 was allowed and predicting no change gives 0.44. That supports a large change's direction, and not its size. The other quantities are unchecked. Measured with Ti alone, in other stacks: about +0.25 V for 1 nm of its oxide (Maeng et al., Applied Physics Letters 96, 082905, 2010).", "limits": "There is no silicon channel, gate metal or fixed charge, and the layer was put at the interface by hand. The potentials have no explicit long-range electrostatics. PET-MAD's energies favour large dipoles more than r²SCAN's do, so it probably exaggerates differences between layers. The slab's free faces can set its gap. The melt's height is fixed by an assumed volume for each oxide, which the added thickness mostly repeats.", "note": "This is one small glass. Its step scatters from glass to glass by 0.6 to 1.2 V, depending on the layer, so only the mean of many is a prediction. A state's shares are as the DFT code divides it among the atoms, and another division would give other shares.", "zero_of_the_shifts": "The blank only adds HfO₂ to HfO₂, which should shift nothing, yet its vacuum step lies 0.26 ± 0.05 V from that of the stack with no layer, for an unknown cause. So the zero of these shifts is unsure by about that much, and those from the blank were mostly more negative than the measured ones. This layer's mean shift is negative from the blank and positive from the stack with no layer, so the calculation doesn't show which way it moves a threshold.", "threshold_shift_of_all_cells_V": {"mean": -0.209, "standard_error": 0.064, "cells": 125, "mean_from_the_stack_with_no_layer": 0.057}, "r2SCAN": {"vacuum_step_hafnia_less_silica_eV": -1.131, "slab_gap_eV": 2.924, "highest_filled_state_shares": {"O": 0.95, "Si": 0.0, "Hf": 0.02, "Ti": 0.02, "Mg": 0.0}, "lowest_empty_state_shares": {"O": 0.19, "Si": 0.0, "Hf": 0.03, "Ti": 0.78, "Mg": 0.0}, "threshold_shift_V": -0.265, "largest_force_left_eV_per_angstrom": 0.08, "dopants": {"Mg": {"effective_coordination_number": 3.86, "oxygen_bond_angstrom": 1.966, "share_of_its_oxygens_on_Si": 0.38, "share_of_its_oxygens_on_Hf": 0.62}, "Ti": {"effective_coordination_number": 4.67, "oxygen_bond_angstrom": 1.902, "share_of_its_oxygens_on_Si": 0.08, "share_of_its_oxygens_on_Hf": 0.84}}, "Si_O_Si_bridges": 45, "oxygens_on_one_Si": 6, "O_O_bonds": 0}, "structure_from_the_learned_potentials": {"cell_angstrom": [10.5, 10.5, 29.0], "elements": "O O Si O Si O O O O O Si Si O O O O O O O Si O O Si O O O O O Si O O O O Si O Si O Si O O Si O O O Si O O O Si O Si Si Si Si Si O O O O O O O O O Si Si Si Si O Si O Si O O O Hf O O O O O O O Hf Hf O O O O O Hf Hf O O O O O O Hf Hf O O Hf O Hf O O Hf Hf O Hf Hf O O Hf O Hf O O Hf O O O O O O Hf O Hf O O Hf O O O Hf O Hf Hf O O Hf Hf O Ti Ti O Ti Ti O O O O Mg Ti O O O Mg O O O O Ti O O", "tags": "1110110010000111110001001100101010111010100110110100000000110000011111112122121211122221112122111121111112211221122212222121222211221112112221121111111111111111111111", "positions_angstrom": [[0.094, 3.103, 12.347], [10.419, 4.022, 9.735], [2.086, 0.616, 9.708], [2.556, 7.418, 8.902], [10.496, 2.76, 10.804], [5.74, 2.725, 17.985], [2.048, 0.667, 8.075], [3.734, 3.728, 6.141], [1.625, 9.586, 10.009], [0.396, 8.59, 7.857], [4.088, 7.032, 8.551], [5.14, 9.681, 7.022], [4.251, 5.845, 7.464], [2.733, 1.264, 13.201], [4.902, 10.389, 12.384], [9.954, 7.357, 13.119], [0.211, 7.434, 10.307], [1.241, 5.819, 12.017], [7.866, 5.01, 7.752], [4.957, 4.532, 6.826], [5.914, 10.472, 8.224], [8.279, 10.455, 9.409], [1.022, 4.642, 8.715], [4.654, 8.32, 7.761], [6.672, 1.557, 10.804], [6.311, 9.043, 10.41], [7.579, 8.41, 8.053], [7.849, 2.363, 8.491], [7.586, 10.206, 14.046], [9.134, 9.117, 5.98], [8.96, 9.544, 14.659], [1.551, 3.405, 7.803], [7.188, 4.312, 10.083], [1.189, 8.236, 9.205], [5.087, 2.354, 12.564], [10.354, 6.612, 11.712], [4.861, 7.881, 12.215], [7.139, 3.821, 8.571], [3.932, 5.497, 11.79], [9.204, 5.132, 5.609], [2.431, 4.956, 11.354], [6.347, 9.361, 5.947], [3.873, 10.435, 6.349], [2.261, 5.006, 9.731], [5.821, 9.16, 11.952], [7.524, 7.031, 5.866], [6.572, 6.054, 11.836], [1.048, 1.708, 10.219], [2.306, 0.413, 6.491], [3.448, 0.973, 10.559], [7.704, 5.474, 6.204], [7.001, 9.549, 9.047], [0.225, 5.644, 5.997], [2.143, 3.384, 6.261], [7.676, 8.526, 6.427], [5.615, 3.677, 8.042], [6.231, 4.824, 5.797], [2.024, 1.841, 5.758], [5.002, 6.681, 9.805], [9.096, 2.004, 10.774], [0.423, 7.21, 5.541], [0.58, 5.734, 7.59], [1.295, 9.807, 5.825], [1.266, 4.502, 5.432], [0.193, 8.676, 6.265], [5.11, 6.522, 11.399], [7.644, 4.902, 11.502], [7.968, 1.469, 9.826], [9.091, 5.598, 11.479], [6.745, 2.161, 12.326], [2.597, 3.545, 12.071], [3.91, 1.148, 12.136], [9.169, 6.942, 21.733], [0.336, 2.988, 19.73], [7.42, 9.695, 23.507], [5.672, 8.406, 23.127], [3.894, 0.453, 19.775], [2.174, 4.422, 21.543], [3.981, 8.215, 20.054], [3.923, 2.012, 23.566], [8.927, 7.889, 18.289], [9.219, 0.345, 17.998], [1.19, 4.914, 17.544], [9.176, 3.163, 23.131], [0.421, 0.578, 22.033], [5.677, 4.414, 21.547], [0.425, 2.012, 23.56], [3.649, 5.742, 16.643], [0.38, 0.391, 19.926], [2.077, 2.34, 18.12], [9.17, 8.407, 23.126], [9.309, 9.486, 19.46], [3.917, 9.696, 23.501], [7.421, 7.254, 23.554], [9.026, 5.415, 17.762], [5.891, 0.278, 17.86], [4.039, 5.589, 19.661], [7.464, 5.483, 19.93], [7.421, 5.823, 22.027], [4.869, 9.808, 16.159], [7.43, 0.094, 19.874], [7.499, 2.915, 19.734], [5.495, 9.488, 19.462], [0.352, 5.557, 19.861], [2.332, 9.19, 19.347], [3.918, 7.256, 23.553], [3.921, 4.452, 23.499], [2.02, 4.077, 19.315], [1.866, 5.464, 15.542], [0.417, 9.698, 23.498], [3.92, 5.825, 22.027], [0.284, 6.82, 18.192], [2.895, 6.669, 14.355], [7.425, 2.01, 23.568], [3.922, 0.578, 22.039], [0.423, 4.453, 23.495], [5.739, 4.306, 19.377], [5.675, 9.665, 21.549], [2.172, 6.945, 21.729], [5.676, 3.16, 23.134], [2.174, 1.692, 21.745], [0.469, 8.339, 19.644], [5.671, 6.939, 21.737], [5.41, 5.234, 14.281], [2.169, 9.668, 21.543], [9.174, 4.417, 21.544], [2.174, 3.164, 23.129], [5.674, 1.689, 21.752], [1.413, 2.797, 13.787], [0.276, 7.111, 16.022], [9.172, 1.693, 21.747], [7.423, 0.575, 22.04], [6.058, 5.555, 17.763], [5.288, 7.808, 16.147], [2.835, 3.9, 14.704], [2.17, 8.408, 23.123], [4.002, 9.154, 17.909], [7.495, 1.512, 18.32], [0.42, 5.827, 22.022], [7.426, 4.451, 23.502], [9.165, 9.668, 21.547], [9.086, 4.206, 19.478], [4.322, 7.011, 18.137], [0.422, 7.257, 23.549], [2.153, 0.436, 16.072], [4.124, 1.757, 18.343], [7.402, 3.637, 12.501], [9.452, 7.766, 14.856], [7.532, 6.721, 17.559], [1.47, 10.388, 17.726], [3.89, 3.157, 19.553], [6.336, 7.905, 18.616], [3.807, 1.193, 16.565], [4.242, 4.021, 13.326], [0.36, 1.514, 18.445], [8.028, 7.045, 15.802], [6.503, 10.365, 15.21], [9.262, 2.755, 17.79], [9.937, 4.098, 16.541], [3.061, 9.63, 15.276], [7.58, 1.171, 13.3], [2.231, 7.401, 18.223], [0.932, 1.5, 15.312], [4.526, 6.457, 15.091], [0.32, 4.296, 14.898], [7.121, 9.128, 12.903]]}, "structure_after_r2SCAN": {"cell_angstrom": [10.5, 10.5, 29.0], "elements": "O O Si O Si O O O O O Si Si O O O O O O O Si O O Si O O O O O Si O O O O Si O Si O Si O O Si O O O Si O O O Si O Si Si Si Si Si O O O O O O O O O Si Si Si Si O Si O Si O O O Hf O O O O O O O Hf Hf O O O O O Hf Hf O O O O O O Hf Hf O O Hf O Hf O O Hf Hf O Hf Hf O O Hf O Hf O O Hf O O O O O O Hf O Hf O O Hf O O O Hf O Hf Hf O O Hf Hf O Ti Ti O Ti Ti O O O O Mg Ti O O O Mg O O O O Ti O O", "tags": "1110110010000111110001001100101010111010100110110100000000110000011111112122121211122221112122111121111112211221122212222121222211221112112221121111111111111111111111", "positions_angstrom": [[0.105, 3.148, 12.28], [10.399, 4.035, 9.7], [2.042, 0.617, 9.714], [2.556, 7.418, 8.902], [10.45, 2.77, 10.76], [5.907, 3.138, 17.544], [2.048, 0.667, 8.075], [3.734, 3.728, 6.141], [1.619, 9.579, 10.019], [0.396, 8.59, 7.857], [4.088, 7.032, 8.551], [5.14, 9.681, 7.022], [4.251, 5.845, 7.464], [2.721, 1.379, 13.366], [4.835, 10.438, 12.431], [10.032, 7.485, 12.939], [0.204, 7.393, 10.226], [1.293, 5.812, 11.937], [7.866, 5.01, 7.752], [4.957, 4.532, 6.826], [5.914, 10.472, 8.224], [8.264, 10.467, 9.437], [1.022, 4.642, 8.715], [4.654, 8.32, 7.761], [6.594, 1.633, 10.745], [6.307, 9.114, 10.452], [7.579, 8.41, 8.053], [7.849, 2.363, 8.491], [7.757, 10.409, 13.974], [9.134, 9.117, 5.98], [9.209, 9.808, 14.385], [1.551, 3.405, 7.803], [7.192, 4.337, 10.07], [1.189, 8.236, 9.205], [5.064, 2.396, 12.585], [10.404, 6.6, 11.638], [4.931, 7.912, 12.286], [7.139, 3.821, 8.571], [4.002, 5.516, 11.696], [9.204, 5.132, 5.609], [2.499, 4.96, 11.29], [6.347, 9.361, 5.947], [3.873, 10.435, 6.349], [2.297, 4.989, 9.68], [5.821, 9.255, 11.992], [7.524, 7.031, 5.866], [6.681, 6.205, 11.711], [0.944, 1.676, 10.159], [2.306, 0.413, 6.491], [3.34, 1.012, 10.654], [7.704, 5.474, 6.204], [7.001, 9.549, 9.047], [0.225, 5.644, 5.997], [2.143, 3.384, 6.261], [7.676, 8.526, 6.427], [5.615, 3.677, 8.042], [6.231, 4.824, 5.797], [2.024, 1.841, 5.758], [5.027, 6.784, 9.804], [9.024, 2.065, 10.793], [0.423, 7.21, 5.541], [0.58, 5.734, 7.59], [1.295, 9.807, 5.825], [1.266, 4.502, 5.432], [0.193, 8.676, 6.265], [5.17, 6.582, 11.386], [7.67, 4.97, 11.462], [7.933, 1.483, 9.828], [9.152, 5.568, 11.476], [6.707, 2.258, 12.253], [2.663, 3.554, 12.02], [3.844, 1.22, 12.212], [9.343, 7.316, 21.349], [0.505, 3.317, 19.273], [7.593, 10.069, 23.122], [5.846, 8.78, 22.742], [4.032, 0.805, 19.418], [2.348, 4.796, 21.159], [4.14, 8.578, 19.702], [4.097, 2.386, 23.181], [9.098, 8.256, 17.973], [9.398, 0.71, 17.591], [1.399, 5.277, 17.239], [9.35, 3.537, 22.747], [0.595, 0.952, 21.648], [5.851, 4.788, 21.162], [0.599, 2.386, 23.176], [3.784, 6.243, 16.218], [0.595, 0.758, 19.489], [2.339, 2.688, 17.798], [9.344, 8.781, 22.741], [9.492, 9.886, 19.075], [4.091, 10.07, 23.117], [7.595, 7.628, 23.169], [9.218, 5.773, 17.454], [5.926, 0.732, 17.608], [4.171, 5.929, 19.277], [7.64, 5.87, 19.519], [7.595, 6.197, 21.642], [5.064, 10.142, 15.88], [7.614, 0.461, 19.478], [7.642, 3.267, 19.346], [5.648, 9.844, 19.126], [0.522, 5.89, 19.523], [2.488, 9.574, 18.986], [4.092, 7.63, 23.168], [4.095, 4.826, 23.114], [2.22, 4.408, 18.961], [1.998, 5.845, 15.252], [0.591, 10.071, 23.113], [4.094, 6.199, 21.642], [0.46, 7.182, 17.911], [2.918, 6.972, 13.945], [7.599, 2.384, 23.183], [4.096, 0.952, 21.654], [0.597, 4.827, 23.11], [5.904, 4.648, 18.992], [5.849, 10.039, 21.164], [2.346, 7.319, 21.344], [5.85, 3.534, 22.749], [2.348, 2.066, 21.36], [0.637, 8.718, 19.312], [5.845, 7.312, 21.352], [5.442, 5.555, 14.034], [2.343, 10.042, 21.159], [9.348, 4.791, 21.159], [2.348, 3.538, 22.745], [5.848, 2.063, 21.367], [1.394, 3.092, 13.766], [0.454, 7.44, 15.759], [9.346, 2.067, 21.363], [7.597, 0.949, 21.656], [6.173, 5.93, 17.418], [5.474, 8.186, 15.727], [2.893, 4.151, 14.603], [2.344, 8.782, 22.738], [4.199, 9.486, 17.564], [7.646, 1.877, 17.912], [0.594, 6.201, 21.637], [7.6, 4.825, 23.117], [9.339, 10.042, 21.162], [9.27, 4.52, 19.109], [4.464, 7.365, 17.772], [0.596, 7.631, 23.164], [2.365, 0.721, 15.592], [4.311, 2.11, 17.962], [7.308, 3.751, 12.482], [9.594, 8.008, 14.644], [7.685, 7.044, 17.333], [1.725, 10.731, 17.304], [4.122, 3.485, 19.222], [6.497, 8.29, 18.239], [3.954, 1.501, 16.148], [4.332, 4.152, 13.314], [0.578, 1.853, 17.933], [8.182, 7.306, 15.54], [6.892, 10.72, 15.278], [9.364, 3.123, 17.395], [9.963, 4.485, 16.181], [3.281, 9.815, 14.971], [7.647, 1.308, 13.145], [2.391, 7.784, 17.889], [0.925, 1.91, 15.356], [4.607, 6.943, 14.614], [0.387, 4.709, 14.584], [7.082, 9.272, 12.994]]}, "run_times": ["melt and quench of 2 cells with the learned potential PET-MAD, 64 runs (166 atoms): 2,293 to 5,733 s each on 4 vCPUs (AMD EPYC, Intel Xeon).", "r²SCAN relaxation, 127 runs (166 atoms): 90 to 1,188 s each on 16 vCPUs (AMD EPYC, Intel Xeon).", "HSE06 single point, 4 runs (166 atoms): 429 to 590 s each on 16 vCPUs (AMD EPYC)."]}